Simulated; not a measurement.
{"material": "amorphous Zn₀.₉Sr₀.₁O₁ on GaN", "family": "amorphous insulators on GaN and silicon carbide", "design": {"channel": "GaN", "host": "Zn", "guest": "Sr", "share": 0.1, "nitrogen": 0}, "what": "one periodic stack of amorphous Zn₀.₉Sr₀.₁O₁ and GaN(0001), with two interfaces", "formula": "Ga120Sr7Zn64H18N120O80", "method": "Quenched from the melt with the learned potential PET-MAD, and partly relaxed in r²SCAN with the channel's inner planes held. The barriers use this stack's line-up, HSE06 edges for the channel, and dielectric-dependent PBE0 edges for the vibrating glass. The channel is two mirrored halves, whose backs are capped with hydrogen and face each other across a gap.", "check_against_measurements": {"summary": "Barriers for holes were compared with 18 photoemission values from three groups, mostly of simple oxides on GaN. A change of insulator within one group's values was 0.63 eV off, against 1.03 eV for predicting no change, but among the metal oxides alone it was hardly better than predicting no change. Barriers for electrons failed the same check (1.6 eV off, no better than no change), and oxynitrides, the interface's own dipole and the other properties are unchecked.", "properties": {"barrier for holes": {"bar": "missed, with an error in a change of 0.63 eV, where 0.5 was allowed and predicting no change gives 1.03", "least_change_taken_as_resolved": "0.65 eV"}}, "failed": {"barrier for electrons": "an error in a change of 1.63 eV, against a bar of 0.50 and 1.60 for predicting no change"}}, "known_limit": "Against 12 measured cases on GaN and SiC, ten of this method's conduction edges were within about 0.8 eV, as often high as low. MgO's was about 3 eV too low, and that of an oxide of Al and Ti 1.5 eV too high. So a change in the barrier for electrons between insulators was no better than predicting none.", "caveats": ["By our own rule, a cell is partly crystallised if its cations' strongest Bragg peak is over half a perfect crystal's. Glassy ones have 0.15 to 0.4 of it, and some lie between.", "The hybrid's gaps of these glasses can miss those of real films by about 2 eV either way. Silica's is 9.9 eV against a measured 8.9 (Afanas'ev and Stesmans, 2000), and MgO's barriers on GaN are 2.3 eV for holes and 0.1 for electrons, against a measured 1.2 and 2.8 (Supardan and colleagues, 2019)."], "against_photoemission": "This very pair wasn't compared. In the check's ZnO on GaN, the barrier for holes is 0.71 eV below one group's measured value. This design may miss by another amount.", "quench_ps": 14.7, "partly_crystallised": false, "strongest_bragg_peak_of_the_cations": 0.347, "barriers_ev": {"electrons": -0.218, "holes": 0.282}, "r2scan_gap_at_one_k_point_ev": 1.377, "largest_force_left_ev_angstrom": 0.084, "structure_from_learned_potential": {"lattice_angstrom": [[9.567, 5.524, 0.0], [-9.567, 5.524, 0.0], [0.0, 0.0, 49.053]], "sites_fractional": [["Ga", 0.0041, 0.4982, 0.5721], ["Ga", 0.1632, 0.8268, 0.5712], ["Ga", 0.0028, 0.0019, 0.572], ["Ga", 0.1704, 0.3311, 0.5726], ["Ga", 0.3359, 0.6658, 0.5703], ["Ga", 0.3351, 0.1636, 0.573], ["Ga", 0.502, 0.4997, 0.572], ["Ga", 0.6692, 0.8363, 0.5703], ["Ga", 0.4951, 0.995, 0.5715], ["Ga", 0.671, 0.3332, 0.5717], ["Ga", 0.8333, 0.6682, 0.572], ["Ga", 0.8343, 0.1639, 0.5716], ["N", 0.1672, 0.6628, 0.5582], ["N", 0.3302, 0.9966, 0.5589], ["N", 0.171, 0.1662, 0.5592], ["N", 0.335, 0.4974, 0.5588], ["N", 0.5009, 0.8335, 0.558], ["N", 0.5024, 0.3316, 0.5597], ["N", 0.6669, 0.6662, 0.5588], ["N", 0.8375, 0.0013, 0.5581], ["N", 0.6656, 0.1637, 0.5593], ["N", 0.8371, 0.5014, 0.5597], ["N", 0.999, 0.8332, 0.5589], ["N", 0.0025, 0.3312, 0.5594], ["Ga", 0.1666, 0.6661, 0.5187], ["Ga", 0.3329, 0.9998, 0.5191], ["Ga", 0.1674, 0.1666, 0.5193], ["Ga", 0.3334, 0.4992, 0.519], ["Ga", 0.5001, 0.8336, 0.5185], ["Ga", 0.5, 0.3329, 0.5194], ["Ga", 0.6667, 0.6664, 0.519], ["Ga", 0.8343, 0.0004, 0.5187], ["Ga", 0.6665, 0.1661, 0.5192], ["Ga", 0.8341, 0.5004, 0.5193], ["Ga", 0.9997, 0.8335, 0.5191], ["Ga", 0.0006, 0.3331, 0.5193], ["N", 0.0, 0.5, 0.506], ["N", 0.1667, 0.8333, 0.506], ["N", 0.0, 0.0, 0.506], ["N", 0.1667, 0.3333, 0.506], ["N", 0.3333, 0.6667, 0.506], ["N", 0.3333, 0.1667, 0.506], ["N", 0.5, 0.5, 0.506], ["N", 0.6667, 0.8333, 0.506], ["N", 0.5, 0.0, 0.506], ["N", 0.6667, 0.3333, 0.506], ["N", 0.8333, 0.6667, 0.506], ["N", 0.8333, 0.1667, 0.506], ["Ga", 0.0, 0.5, 0.4661], ["Ga", 0.1667, 0.8333, 0.4661], ["Ga", 0.0, 0.0, 0.4661], ["Ga", 0.1667, 0.3333, 0.4661], ["Ga", 0.3333, 0.6667, 0.4661], ["Ga", 0.3333, 0.1667, 0.4661], ["Ga", 0.5, 0.5, 0.4661], ["Ga", 0.6667, 0.8333, 0.4661], ["Ga", 0.5, 0.0, 0.4661], ["Ga", 0.6667, 0.3333, 0.4661], ["Ga", 0.8333, 0.6667, 0.4661], ["Ga", 0.8333, 0.1667, 0.4661], ["N", 0.1667, 0.6667, 0.453], ["N", 0.3333, 1.0, 0.453], ["N", 0.1667, 0.1667, 0.453], ["N", 0.3333, 0.5, 0.453], ["N", 0.5, 0.8333, 0.453], ["N", 0.5, 0.3333, 0.453], ["N", 0.6667, 0.6667, 0.453], ["N", 0.8333, 1.0, 0.453], ["N", 0.6667, 0.1667, 0.453], ["N", 0.8333, 0.5, 0.453], ["N", 0.0, 0.8333, 0.453], ["N", 1.0, 0.3333, 0.453], ["Ga", 0.1667, 0.6667, 0.4132], ["Ga", 0.3333, 1.0, 0.4132], ["Ga", 0.1667, 0.1667, 0.4132], ["Ga", 0.3333, 0.5, 0.4132], ["Ga", 0.5, 0.8333, 0.4132], ["Ga", 0.5, 0.3333, 0.4132], ["Ga", 0.6667, 0.6667, 0.4132], ["Ga", 0.8333, 1.0, 0.4132], ["Ga", 0.6667, 0.1667, 0.4132], ["Ga", 0.8333, 0.5, 0.4132], ["Ga", 0.0, 0.8333, 0.4132], ["Ga", 1.0, 0.3333, 0.4132], ["N", 0.0, 0.5, 0.4001], ["N", 0.1667, 0.8333, 0.4001], ["N", 0.0, 0.0, 0.4001], ["N", 0.1667, 0.3333, 0.4001], ["N", 0.3333, 0.6667, 0.4001], ["N", 0.3333, 0.1667, 0.4001], ["N", 0.5, 0.5, 0.4001], ["N", 0.6667, 0.8333, 0.4001], ["N", 0.5, 0.0, 0.4001], ["N", 0.6667, 0.3333, 0.4001], ["N", 0.8333, 0.6667, 0.4001], ["N", 0.8333, 0.1667, 0.4001], ["Ga", 0.0, 0.5, 0.3602], ["Ga", 0.1667, 0.8333, 0.3602], ["Ga", 0.0, 0.0, 0.3602], ["Ga", 0.1667, 0.3333, 0.3602], ["Ga", 0.3333, 0.6667, 0.3602], ["Ga", 0.3333, 0.1667, 0.3602], ["Ga", 0.5, 0.5, 0.3602], ["Ga", 0.6667, 0.8333, 0.3602], ["Ga", 0.5, 0.0, 0.3602], ["Ga", 0.6667, 0.3333, 0.3602], ["Ga", 0.8333, 0.6667, 0.3602], ["Ga", 0.8333, 0.1667, 0.3602], ["N", 0.1667, 0.6667, 0.3472], ["N", 0.3333, 1.0, 0.3472], ["N", 0.1667, 0.1667, 0.3472], ["N", 0.3333, 0.5, 0.3472], ["N", 0.5, 0.8333, 0.3472], ["N", 0.5, 0.3333, 0.3472], ["N", 0.6667, 0.6667, 0.3472], ["N", 0.8333, 1.0, 0.3472], ["N", 0.6667, 0.1667, 0.3472], ["N", 0.8333, 0.5, 0.3472], ["N", 0.0, 0.8333, 0.3472], ["N", 1.0, 0.3333, 0.3472], ["H", 0.3333, 1.0, 0.3264], ["H", 0.1667, 0.1667, 0.3264], ["H", 0.3333, 0.5, 0.3264], ["H", 0.5, 0.8333, 0.3264], ["H", 0.6667, 0.6667, 0.3264], ["H", 0.6667, 0.1667, 0.3264], ["H", 0.8333, 0.5, 0.3264], ["H", 0.0, 0.8333, 0.3264], ["H", 1.0, 0.3333, 0.3264], ["Ga", 0.0017, 0.5052, 0.9983], ["Ga", 0.1682, 0.8384, 0.999], ["Ga", 0.9996, 0.9998, 0.0015], ["Ga", 0.1633, 0.3338, 0.9989], ["Ga", 0.3338, 0.6693, 0.9997], ["Ga", 0.3319, 0.1673, 0.0035], ["Ga", 0.4962, 0.4972, 0.0007], ["Ga", 0.6656, 0.8328, 0.0016], ["Ga", 0.501, 0.0034, 0.0008], ["Ga", 0.6704, 0.337, 0.0006], ["Ga", 0.8351, 0.6675, 0.9976], ["Ga", 0.8309, 0.1667, 0.0012], ["N", 0.1677, 0.6702, 0.0122], ["N", 0.3334, 0.0002, 0.0139], ["N", 0.1644, 0.1703, 0.0138], ["N", 0.33, 0.4998, 0.0123], ["N", 0.4991, 0.8344, 0.0133], ["N", 0.5017, 0.3352, 0.0138], ["N", 0.6655, 0.6644, 0.0126], ["N", 0.8319, 0.0002, 0.0138], ["N", 0.6664, 0.1688, 0.0138], ["N", 0.8369, 0.504, 0.0126], ["N", 0.9998, 0.8326, 0.0128], ["N", 0.9994, 0.3365, 0.0122], ["Ga", 0.1665, 0.6671, 0.0523], ["Ga", 0.3329, 0.9989, 0.0534], ["Ga", 0.166, 0.1675, 0.0534], ["Ga", 0.3327, 0.4998, 0.0527], ["Ga", 0.4996, 0.8333, 0.0531], ["Ga", 0.501, 0.3341, 0.0534], ["Ga", 0.6674, 0.6662, 0.0526], ["Ga", 0.8332, 0.0001, 0.0534], ["Ga", 0.6666, 0.1671, 0.0533], ["Ga", 0.8344, 0.5012, 0.0524], ["Ga", 0.9998, 0.8324, 0.0526], ["Ga", 0.0003, 0.3344, 0.0525], ["N", 0.0, 0.5, 0.066], ["N", 0.1667, 0.8333, 0.066], ["N", 0.0, 0.0, 0.066], ["N", 0.1667, 0.3333, 0.066], ["N", 0.3333, 0.6667, 0.066], ["N", 0.3333, 0.1667, 0.066], ["N", 0.5, 0.5, 0.066], ["N", 0.6667, 0.8333, 0.066], ["N", 0.5, 0.0, 0.066], ["N", 0.6667, 0.3333, 0.066], ["N", 0.8333, 0.6667, 0.066], ["N", 0.8333, 0.1667, 0.066], ["Ga", 0.0, 0.5, 0.1059], ["Ga", 0.1667, 0.8333, 0.1059], ["Ga", 0.0, 0.0, 0.1059], ["Ga", 0.1667, 0.3333, 0.1059], ["Ga", 0.3333, 0.6667, 0.1059], ["Ga", 0.3333, 0.1667, 0.1059], ["Ga", 0.5, 0.5, 0.1059], ["Ga", 0.6667, 0.8333, 0.1059], ["Ga", 0.5, 0.0, 0.1059], ["Ga", 0.6667, 0.3333, 0.1059], ["Ga", 0.8333, 0.6667, 0.1059], ["Ga", 0.8333, 0.1667, 0.1059], ["N", 0.1667, 0.6667, 0.1189], ["N", 0.3333, 1.0, 0.1189], ["N", 0.1667, 0.1667, 0.1189], ["N", 0.3333, 0.5, 0.1189], ["N", 0.5, 0.8333, 0.1189], ["N", 0.5, 0.3333, 0.1189], ["N", 0.6667, 0.6667, 0.1189], ["N", 0.8333, 1.0, 0.1189], ["N", 0.6667, 0.1667, 0.1189], ["N", 0.8333, 0.5, 0.1189], ["N", 0.0, 0.8333, 0.1189], ["N", 1.0, 0.3333, 0.1189], ["Ga", 0.1667, 0.6667, 0.1588], ["Ga", 0.3333, 1.0, 0.1588], ["Ga", 0.1667, 0.1667, 0.1588], ["Ga", 0.3333, 0.5, 0.1588], ["Ga", 0.5, 0.8333, 0.1588], ["Ga", 0.5, 0.3333, 0.1588], ["Ga", 0.6667, 0.6667, 0.1588], ["Ga", 0.8333, 1.0, 0.1588], ["Ga", 0.6667, 0.1667, 0.1588], ["Ga", 0.8333, 0.5, 0.1588], ["Ga", 0.0, 0.8333, 0.1588], ["Ga", 1.0, 0.3333, 0.1588], ["N", 0.0, 0.5, 0.1719], ["N", 0.1667, 0.8333, 0.1719], ["N", 0.0, 0.0, 0.1719], ["N", 0.1667, 0.3333, 0.1719], ["N", 0.3333, 0.6667, 0.1719], ["N", 0.3333, 0.1667, 0.1719], ["N", 0.5, 0.5, 0.1719], ["N", 0.6667, 0.8333, 0.1719], ["N", 0.5, 0.0, 0.1719], ["N", 0.6667, 0.3333, 0.1719], ["N", 0.8333, 0.6667, 0.1719], ["N", 0.8333, 0.1667, 0.1719], ["Ga", 0.0, 0.5, 0.2118], ["Ga", 0.1667, 0.8333, 0.2118], ["Ga", 0.0, 0.0, 0.2118], ["Ga", 0.1667, 0.3333, 0.2118], ["Ga", 0.3333, 0.6667, 0.2118], ["Ga", 0.3333, 0.1667, 0.2118], ["Ga", 0.5, 0.5, 0.2118], ["Ga", 0.6667, 0.8333, 0.2118], ["Ga", 0.5, 0.0, 0.2118], ["Ga", 0.6667, 0.3333, 0.2118], ["Ga", 0.8333, 0.6667, 0.2118], ["Ga", 0.8333, 0.1667, 0.2118], ["N", 0.1667, 0.6667, 0.2248], ["N", 0.3333, 1.0, 0.2248], ["N", 0.1667, 0.1667, 0.2248], ["N", 0.3333, 0.5, 0.2248], ["N", 0.5, 0.8333, 0.2248], ["N", 0.5, 0.3333, 0.2248], ["N", 0.6667, 0.6667, 0.2248], ["N", 0.8333, 1.0, 0.2248], ["N", 0.6667, 0.1667, 0.2248], ["N", 0.8333, 0.5, 0.2248], ["N", 0.0, 0.8333, 0.2248], ["N", 1.0, 0.3333, 0.2248], ["H", 0.3333, 1.0, 0.2456], ["H", 0.1667, 0.1667, 0.2456], ["H", 0.3333, 0.5, 0.2456], ["H", 0.5, 0.8333, 0.2456], ["H", 0.6667, 0.6667, 0.2456], ["H", 0.6667, 0.1667, 0.2456], ["H", 0.8333, 0.5, 0.2456], ["H", 0.0, 0.8333, 0.2456], ["H", 1.0, 0.3333, 0.2456], ["Zn", 0.507, 0.8477, 0.9464], ["Sr", 0.7763, 0.488, 0.9207], ["O", 0.7505, 0.7831, 0.7167], ["O", 0.3523, 0.5458, 0.9049], ["O", 0.8276, 0.669, 0.9602], ["O", 0.4784, 0.1127, 0.8591], ["O", 0.6911, 0.473, 0.7171], ["Zn", 0.8469, 0.9832, 0.8515], ["Zn", 0.4713, 0.9657, 0.6811], ["Zn", 0.6545, 0.1528, 0.6235], ["O", 0.7199, 0.5959, 0.7712], ["O", 0.6458, 0.6272, 0.911], ["Zn", 0.6656, 0.7973, 0.6825], ["O", 0.9422, 0.6648, 0.8891], ["O", 0.0812, 0.769, 0.7792], ["Zn", 0.231, 0.4694, 0.8725], ["Sr", 0.8962, 0.3737, 0.8619], ["O", 0.6835, 0.3355, 0.6103], ["O", 0.5685, 0.8945, 0.9091], ["Zn", 0.7978, 0.648, 0.8634], ["Zn", 0.1813, 0.6566, 0.627], ["Zn", 0.3468, 0.5075, 0.6274], ["O", 0.4978, 0.1808, 0.9233], ["O", 0.9645, 0.2155, 0.6604], ["O", 0.663, 0.8308, 0.9634], ["Zn", 0.1048, 0.7587, 0.6729], ["Zn", 0.1457, 0.2036, 0.7443], ["O", 0.1477, 0.3521, 0.7165], ["O", 0.633, 0.049, 0.6566], ["O", 0.3424, 0.6735, 0.9612], ["O", 0.8503, 0.6624, 0.8239], ["Sr", 0.2539, 0.2514, 0.8285], ["Zn", 0.2308, 0.7283, 0.7723], ["Zn", 0.6215, 0.2704, 0.7214], ["O", 0.9267, 0.9311, 0.7764], ["O", 0.0083, 0.491, 0.611], ["O", 0.5004, 0.8182, 0.6968], ["O", 0.8725, 0.9863, 0.9119], ["Zn", 0.8413, 0.0071, 0.6297], ["O", 0.5257, 0.6924, 0.6518], ["Zn", 0.9428, 0.0825, 0.7979], ["O", 0.4551, 0.5978, 0.7428], ["Zn", 0.4863, 0.7859, 0.7354], ["O", 0.0084, 0.0113, 0.6099], ["O", 0.1776, 0.3272, 0.6107], ["Zn", 0.5779, 0.3118, 0.8445], ["Zn", 0.3615, 0.6721, 0.6743], ["O", 0.3966, 0.5195, 0.8473], ["O", 0.5063, 0.4991, 0.6103], ["O", 0.0133, 0.0745, 0.8324], ["Zn", 0.1281, 0.9642, 0.7746], ["O", 0.1344, 0.5598, 0.8565], ["O", 0.2986, 0.8047, 0.6573], ["Zn", 0.57, 0.0013, 0.8696], ["Zn", 0.0444, 0.7545, 0.8179], ["O", 0.0647, 0.2868, 0.8831], ["O", 0.2086, 0.0724, 0.7414], ["Zn", 0.2726, 0.9538, 0.724], ["Zn", 0.3977, 0.1589, 0.8907], ["Zn", 0.0097, 0.3243, 0.6268], ["O", 0.1565, 0.3329, 0.9591], ["O", 0.1452, 0.801, 0.6082], ["Zn", 0.5076, 0.8331, 0.6265], ["Zn", 0.1649, 0.1621, 0.9483], ["O", 0.3491, 0.7009, 0.7976], ["O", 0.4819, 0.4826, 0.9619], ["O", 0.3441, 0.1607, 0.6116], ["O", 0.3611, 0.8686, 0.7459], ["Zn", 0.6921, 0.8176, 0.9012], ["Zn", 0.9839, 0.8351, 0.6288], ["O", 0.8241, 0.8638, 0.6557], ["Zn", 0.285, 0.6977, 0.834], ["O", 0.0181, 0.515, 0.9601], ["O", 0.2225, 0.508, 0.6568], ["Zn", 0.1564, 0.3352, 0.6773], ["Sr", 0.0137, 0.9728, 0.6931], ["Zn", 0.5121, 0.3364, 0.6256], ["O", 0.3246, 0.166, 0.9662], ["Zn", 0.5549, 0.7108, 0.8469], ["O", 0.9499, 0.0971, 0.729], ["O", 0.8338, 0.2883, 0.9151], ["O", 0.2018, 0.8272, 0.8407], ["O", 0.7675, 0.1013, 0.8621], ["Sr", 0.455, 0.5418, 0.7922], ["Zn", 0.0502, 0.3757, 0.7788], ["O", 0.6699, 0.3394, 0.9632], ["O", 0.5827, 0.2188, 0.7593], ["O", 0.5058, 0.0076, 0.9628], ["O", 0.5332, 0.0269, 0.8044], ["Zn", 0.8027, 0.9295, 0.7452], ["Zn", 0.6365, 0.5998, 0.7345], ["Zn", 0.665, 0.1784, 0.9423], ["Zn", 0.1765, 0.1546, 0.6303], ["O", 0.2381, 0.7672, 0.9095], ["O", 0.4421, 0.1012, 0.7015], ["Zn", 0.8512, 0.5123, 0.626], ["Zn", 0.1259, 0.7186, 0.8761], ["O", 0.7527, 0.3542, 0.8226], ["O", 0.7949, 0.2777, 0.7077], ["Zn", 0.8327, 0.0005, 0.9496], ["Zn", 0.1757, 0.6824, 0.9446], ["Zn", 0.5466, 0.8606, 0.7969], ["Zn", 0.5311, 0.028, 0.7606], ["O", 0.567, 0.3544, 0.6627], ["Zn", 0.6725, 0.6928, 0.6282], ["O", 0.0947, 0.8037, 0.7099], ["Zn", 0.4455, 0.2076, 0.7834], ["O", 0.9994, 0.0069, 0.9642], ["O", 0.8909, 0.2188, 0.7913], ["O", 0.4513, 0.8069, 0.858], ["O", 0.3421, 0.2821, 0.8753], ["O", 0.1393, 0.9355, 0.6535], ["O", 0.8317, 0.1631, 0.6096], ["O", 0.8258, 0.6684, 0.6105], ["O", 0.6528, 0.4513, 0.8725], ["O", 0.1816, 0.8505, 0.9611], ["O", 0.1096, 0.5339, 0.7561], ["Sr", 0.9354, 0.6191, 0.7404], ["Zn", 0.6534, 0.6572, 0.9493], ["Zn", 0.2572, 0.4981, 0.7414], ["Zn", 0.7985, 0.7625, 0.7963], ["O", 0.7408, 0.7949, 0.8639], ["Zn", 0.9436, 0.2607, 0.721], ["Zn", 0.3859, 0.7368, 0.8959], ["O", 0.231, 0.2141, 0.6681], ["Zn", 0.3434, 0.0174, 0.945], ["O", 0.4799, 0.9865, 0.6098], ["Zn", 0.365, 0.9997, 0.8273], ["Zn", 0.7157, 0.1885, 0.8044], ["Zn", 0.297, 0.9601, 0.6288], ["Zn", 0.8697, 0.148, 0.8975], ["Zn", 0.3951, 0.2167, 0.6795], ["Zn", 0.3274, 0.502, 0.943], ["O", 0.2043, 0.3342, 0.7762], ["Zn", 0.7916, 0.1822, 0.6756], ["Zn", 0.1567, 0.1924, 0.8926], ["O", 0.6756, 0.8516, 0.6075], ["O", 0.9139, 0.5936, 0.6616], ["O", 0.1966, 0.0796, 0.9151], ["Zn", 0.9747, 0.3356, 0.9451], ["O", 0.2796, 0.074, 0.8015], ["O", 0.3428, 0.6671, 0.6078], ["O", 0.5073, 0.3596, 0.8101], ["Sr", 0.002, 0.8484, 0.9264], ["Zn", 0.7399, 0.4887, 0.6797], ["O", 0.634, 0.924, 0.7591], ["Zn", 0.7195, 0.4823, 0.8014], ["O", 0.6387, 0.7683, 0.8106], ["Zn", 0.4925, 0.3157, 0.9502], ["Zn", 0.4912, 0.4835, 0.8833], ["O", 0.824, 0.1623, 0.9632]]}, "structure_after_r2scan": {"lattice_angstrom": [[9.567, 5.524, 0.0], [-9.567, 5.524, 0.0], [0.0, 0.0, 49.053]], "sites_fractional": [["Ga", 0.0023, 0.4985, 0.5724], ["Ga", 0.162, 0.8273, 0.5712], ["Ga", 0.0015, 0.003, 0.5718], ["Ga", 0.1694, 0.332, 0.5729], ["Ga", 0.3341, 0.6667, 0.5706], ["Ga", 0.3344, 0.1646, 0.573], ["Ga", 0.5007, 0.5009, 0.5722], ["Ga", 0.6674, 0.8366, 0.5702], ["Ga", 0.4937, 0.9956, 0.5715], ["Ga", 0.6701, 0.3342, 0.5718], ["Ga", 0.8317, 0.6685, 0.572], ["Ga", 0.8327, 0.1645, 0.5717], ["N", 0.1655, 0.6631, 0.5582], ["N", 0.329, 0.9973, 0.5589], ["N", 0.1703, 0.1675, 0.5591], ["N", 0.3339, 0.4986, 0.5589], ["N", 0.4993, 0.834, 0.5579], ["N", 0.5016, 0.3329, 0.5597], ["N", 0.6657, 0.6669, 0.5587], ["N", 0.8358, 0.0019, 0.558], ["N", 0.6644, 0.1644, 0.5593], ["N", 0.8361, 0.5021, 0.5596], ["N", 0.9978, 0.8338, 0.5589], ["N", 0.0013, 0.3319, 0.5594], ["Ga", 0.1663, 0.666, 0.5188], ["Ga", 0.3327, 1.0, 0.5192], ["Ga", 0.1674, 0.167, 0.5194], ["Ga", 0.3333, 0.4995, 0.5192], ["Ga", 0.4998, 0.8337, 0.5186], ["Ga", 0.4999, 0.3331, 0.5195], ["Ga", 0.6665, 0.6665, 0.519], ["Ga", 0.8341, 0.0006, 0.5187], ["Ga", 0.6663, 0.1662, 0.5193], ["Ga", 0.8341, 0.5006, 0.5194], ["Ga", 0.9996, 0.8336, 0.5192], ["Ga", 0.0006, 0.3333, 0.5194], ["N", 0.0, 0.5, 0.506], ["N", 0.1667, 0.8333, 0.506], ["N", 0.0, 0.0, 0.506], ["N", 0.1667, 0.3333, 0.506], ["N", 0.3333, 0.6667, 0.506], ["N", 0.3333, 0.1667, 0.506], ["N", 0.5, 0.5, 0.506], ["N", 0.6667, 0.8333, 0.506], ["N", 0.5, 0.0, 0.506], ["N", 0.6667, 0.3333, 0.506], ["N", 0.8333, 0.6667, 0.506], ["N", 0.8333, 0.1667, 0.506], ["Ga", 0.0, 0.5, 0.4661], ["Ga", 0.1667, 0.8333, 0.4661], ["Ga", 0.0, 0.0, 0.4661], ["Ga", 0.1667, 0.3333, 0.4661], ["Ga", 0.3333, 0.6667, 0.4661], ["Ga", 0.3333, 0.1667, 0.4661], ["Ga", 0.5, 0.5, 0.4661], ["Ga", 0.6667, 0.8333, 0.4661], ["Ga", 0.5, 0.0, 0.4661], ["Ga", 0.6667, 0.3333, 0.4661], ["Ga", 0.8333, 0.6667, 0.4661], ["Ga", 0.8333, 0.1667, 0.4661], ["N", 0.1667, 0.6667, 0.453], ["N", 0.3333, 1.0, 0.453], ["N", 0.1667, 0.1667, 0.453], ["N", 0.3333, 0.5, 0.453], ["N", 0.5, 0.8333, 0.453], ["N", 0.5, 0.3333, 0.453], ["N", 0.6667, 0.6667, 0.453], ["N", 0.8333, 1.0, 0.453], ["N", 0.6667, 0.1667, 0.453], ["N", 0.8333, 0.5, 0.453], ["N", 0.0, 0.8333, 0.453], ["N", 1.0, 0.3333, 0.453], ["Ga", 0.1667, 0.6667, 0.4132], ["Ga", 0.3333, 1.0, 0.4132], ["Ga", 0.1667, 0.1667, 0.4132], ["Ga", 0.3333, 0.5, 0.4132], ["Ga", 0.5, 0.8333, 0.4132], ["Ga", 0.5, 0.3333, 0.4132], ["Ga", 0.6667, 0.6667, 0.4132], ["Ga", 0.8333, 1.0, 0.4132], ["Ga", 0.6667, 0.1667, 0.4132], ["Ga", 0.8333, 0.5, 0.4132], ["Ga", 0.0, 0.8333, 0.4132], ["Ga", 1.0, 0.3333, 0.4132], ["N", 0.0, 0.5, 0.4001], ["N", 0.1667, 0.8333, 0.4001], ["N", 0.0, 0.0, 0.4001], ["N", 0.1667, 0.3333, 0.4001], ["N", 0.3333, 0.6667, 0.4001], ["N", 0.3333, 0.1667, 0.4001], ["N", 0.5, 0.5, 0.4001], ["N", 0.6667, 0.8333, 0.4001], ["N", 0.5, 0.0, 0.4001], ["N", 0.6667, 0.3333, 0.4001], ["N", 0.8333, 0.6667, 0.4001], ["N", 0.8333, 0.1667, 0.4001], ["Ga", 0.0, 0.5, 0.3602], ["Ga", 0.1667, 0.8333, 0.3602], ["Ga", 0.0, 0.0, 0.3602], ["Ga", 0.1667, 0.3333, 0.3602], ["Ga", 0.3333, 0.6667, 0.3602], ["Ga", 0.3333, 0.1667, 0.3602], ["Ga", 0.5, 0.5, 0.3602], ["Ga", 0.6667, 0.8333, 0.3602], ["Ga", 0.5, 0.0, 0.3602], ["Ga", 0.6667, 0.3333, 0.3602], ["Ga", 0.8333, 0.6667, 0.3602], ["Ga", 0.8333, 0.1667, 0.3602], ["N", 0.1667, 0.6667, 0.3472], ["N", 0.3333, 1.0, 0.3472], ["N", 0.1667, 0.1667, 0.3472], ["N", 0.3333, 0.5, 0.3472], ["N", 0.5, 0.8333, 0.3472], ["N", 0.5, 0.3333, 0.3472], ["N", 0.6667, 0.6667, 0.3472], ["N", 0.8333, 1.0, 0.3472], ["N", 0.6667, 0.1667, 0.3472], ["N", 0.8333, 0.5, 0.3472], ["N", 0.0, 0.8333, 0.3472], ["N", 1.0, 0.3333, 0.3472], ["H", 0.3333, 1.0, 0.3264], ["H", 0.1667, 0.1667, 0.3264], ["H", 0.3333, 0.5, 0.3264], ["H", 0.5, 0.8333, 0.3264], ["H", 0.6667, 0.6667, 0.3264], ["H", 0.6667, 0.1667, 0.3264], ["H", 0.8333, 0.5, 0.3264], ["H", 0.0, 0.8333, 0.3264], ["H", 1.0, 0.3333, 0.3264], ["Ga", 0.0022, 0.5036, 0.9986], ["Ga", 0.1688, 0.8373, 0.9986], ["Ga", 0.9995, 0.9982, 0.0012], ["Ga", 0.1632, 0.3327, 0.9987], ["Ga", 0.3339, 0.6682, 0.9996], ["Ga", 0.3325, 0.1668, 0.0034], ["Ga", 0.4964, 0.4965, 0.0005], ["Ga", 0.666, 0.8316, 0.0013], ["Ga", 0.5017, 0.003, 0.0006], ["Ga", 0.6712, 0.3367, 0.0001], ["Ga", 0.8352, 0.6661, 0.9974], ["Ga", 0.8313, 0.1651, 0.0015], ["N", 0.1685, 0.6698, 0.0123], ["N", 0.334, 0.9996, 0.0138], ["N", 0.1646, 0.1692, 0.0137], ["N", 0.3302, 0.499, 0.0123], ["N", 0.4997, 0.834, 0.0131], ["N", 0.5025, 0.3348, 0.0138], ["N", 0.6659, 0.6635, 0.0125], ["N", 0.8321, 0.9983, 0.0139], ["N", 0.6668, 0.1685, 0.0138], ["N", 0.8372, 0.5031, 0.0126], ["N", 0.0006, 0.8315, 0.0127], ["N", 0.9999, 0.3351, 0.0125], ["Ga", 0.1667, 0.6672, 0.0522], ["Ga", 0.333, 0.9989, 0.0532], ["Ga", 0.1658, 0.1675, 0.0532], ["Ga", 0.3326, 0.4997, 0.0525], ["Ga", 0.4997, 0.8333, 0.0529], ["Ga", 0.5012, 0.3341, 0.0532], ["Ga", 0.6673, 0.666, 0.0525], ["Ga", 0.8332, 0.9998, 0.0533], ["Ga", 0.6664, 0.1671, 0.0531], ["Ga", 0.8344, 0.5011, 0.0523], ["Ga", 0.9999, 0.8322, 0.0524], ["Ga", 0.0005, 0.3343, 0.0525], ["N", 0.0, 0.5, 0.066], ["N", 0.1667, 0.8333, 0.066], ["N", 0.0, 0.0, 0.066], ["N", 0.1667, 0.3333, 0.066], ["N", 0.3333, 0.6667, 0.066], ["N", 0.3333, 0.1667, 0.066], ["N", 0.5, 0.5, 0.066], ["N", 0.6667, 0.8333, 0.066], ["N", 0.5, 0.0, 0.066], ["N", 0.6667, 0.3333, 0.066], ["N", 0.8333, 0.6667, 0.066], ["N", 0.8333, 0.1667, 0.066], ["Ga", 0.0, 0.5, 0.1059], ["Ga", 0.1667, 0.8333, 0.1059], ["Ga", 0.0, 0.0, 0.1059], ["Ga", 0.1667, 0.3333, 0.1059], ["Ga", 0.3333, 0.6667, 0.1059], ["Ga", 0.3333, 0.1667, 0.1059], ["Ga", 0.5, 0.5, 0.1059], ["Ga", 0.6667, 0.8333, 0.1059], ["Ga", 0.5, 0.0, 0.1059], ["Ga", 0.6667, 0.3333, 0.1059], ["Ga", 0.8333, 0.6667, 0.1059], ["Ga", 0.8333, 0.1667, 0.1059], ["N", 0.1667, 0.6667, 0.1189], ["N", 0.3333, 1.0, 0.1189], ["N", 0.1667, 0.1667, 0.1189], ["N", 0.3333, 0.5, 0.1189], ["N", 0.5, 0.8333, 0.1189], ["N", 0.5, 0.3333, 0.1189], ["N", 0.6667, 0.6667, 0.1189], ["N", 0.8333, 1.0, 0.1189], ["N", 0.6667, 0.1667, 0.1189], ["N", 0.8333, 0.5, 0.1189], ["N", 0.0, 0.8333, 0.1189], ["N", 1.0, 0.3333, 0.1189], ["Ga", 0.1667, 0.6667, 0.1588], ["Ga", 0.3333, 1.0, 0.1588], ["Ga", 0.1667, 0.1667, 0.1588], ["Ga", 0.3333, 0.5, 0.1588], ["Ga", 0.5, 0.8333, 0.1588], ["Ga", 0.5, 0.3333, 0.1588], ["Ga", 0.6667, 0.6667, 0.1588], ["Ga", 0.8333, 1.0, 0.1588], ["Ga", 0.6667, 0.1667, 0.1588], ["Ga", 0.8333, 0.5, 0.1588], ["Ga", 0.0, 0.8333, 0.1588], ["Ga", 1.0, 0.3333, 0.1588], ["N", 0.0, 0.5, 0.1719], ["N", 0.1667, 0.8333, 0.1719], ["N", 0.0, 0.0, 0.1719], ["N", 0.1667, 0.3333, 0.1719], ["N", 0.3333, 0.6667, 0.1719], ["N", 0.3333, 0.1667, 0.1719], ["N", 0.5, 0.5, 0.1719], ["N", 0.6667, 0.8333, 0.1719], ["N", 0.5, 0.0, 0.1719], ["N", 0.6667, 0.3333, 0.1719], ["N", 0.8333, 0.6667, 0.1719], ["N", 0.8333, 0.1667, 0.1719], ["Ga", 0.0, 0.5, 0.2118], ["Ga", 0.1667, 0.8333, 0.2118], ["Ga", 0.0, 0.0, 0.2118], ["Ga", 0.1667, 0.3333, 0.2118], ["Ga", 0.3333, 0.6667, 0.2118], ["Ga", 0.3333, 0.1667, 0.2118], ["Ga", 0.5, 0.5, 0.2118], ["Ga", 0.6667, 0.8333, 0.2118], ["Ga", 0.5, 0.0, 0.2118], ["Ga", 0.6667, 0.3333, 0.2118], ["Ga", 0.8333, 0.6667, 0.2118], ["Ga", 0.8333, 0.1667, 0.2118], ["N", 0.1667, 0.6667, 0.2248], ["N", 0.3333, 1.0, 0.2248], ["N", 0.1667, 0.1667, 0.2248], ["N", 0.3333, 0.5, 0.2248], ["N", 0.5, 0.8333, 0.2248], ["N", 0.5, 0.3333, 0.2248], ["N", 0.6667, 0.6667, 0.2248], ["N", 0.8333, 1.0, 0.2248], ["N", 0.6667, 0.1667, 0.2248], ["N", 0.8333, 0.5, 0.2248], ["N", 0.0, 0.8333, 0.2248], ["N", 1.0, 0.3333, 0.2248], ["H", 0.3333, 1.0, 0.2456], ["H", 0.1667, 0.1667, 0.2456], ["H", 0.3333, 0.5, 0.2456], ["H", 0.5, 0.8333, 0.2456], ["H", 0.6667, 0.6667, 0.2456], ["H", 0.6667, 0.1667, 0.2456], ["H", 0.8333, 0.5, 0.2456], ["H", 0.0, 0.8333, 0.2456], ["H", 1.0, 0.3333, 0.2456], ["Zn", 0.5067, 0.8449, 0.9465], ["Sr", 0.7658, 0.4719, 0.9151], ["O", 0.741, 0.7835, 0.7159], ["O", 0.3438, 0.5373, 0.9045], ["O", 0.8281, 0.6675, 0.9601], ["O", 0.4659, 0.1058, 0.8587], ["O", 0.6819, 0.4728, 0.7172], ["Zn", 0.8314, 0.9734, 0.8492], ["Zn", 0.4666, 0.9732, 0.6823], ["Zn", 0.6508, 0.1554, 0.6237], ["O", 0.7076, 0.599, 0.7701], ["O", 0.6384, 0.6236, 0.9106], ["Zn", 0.6527, 0.7949, 0.6823], ["O", 0.9293, 0.6706, 0.888], ["O", 0.0701, 0.7718, 0.779], ["Zn", 0.2156, 0.4629, 0.8734], ["Sr", 0.9134, 0.3083, 0.8428], ["O", 0.6824, 0.338, 0.6103], ["O", 0.5563, 0.8845, 0.9087], ["Zn", 0.7845, 0.6415, 0.862], ["Zn", 0.1754, 0.6559, 0.628], ["Zn", 0.3452, 0.5123, 0.6277], ["O", 0.4964, 0.1817, 0.9228], ["O", 0.9597, 0.2101, 0.6604], ["O", 0.6626, 0.828, 0.9632], ["Zn", 0.1019, 0.7758, 0.6741], ["Zn", 0.1417, 0.2063, 0.7447], ["O", 0.1429, 0.3523, 0.7156], ["O", 0.6256, 0.0514, 0.6568], ["O", 0.3422, 0.671, 0.9612], ["O", 0.8355, 0.6609, 0.8224], ["Sr", 0.2422, 0.2522, 0.8299], ["Zn", 0.2169, 0.7284, 0.7715], ["Zn", 0.6204, 0.2739, 0.7233], ["O", 0.9157, 0.9335, 0.7764], ["O", 0.004, 0.4911, 0.6111], ["O", 0.4931, 0.8222, 0.6964], ["O", 0.8676, 0.9828, 0.9112], ["Zn", 0.8371, 0.0083, 0.629], ["O", 0.5142, 0.6893, 0.6514], ["Zn", 0.9186, 0.0882, 0.7938], ["O", 0.443, 0.5976, 0.7416], ["Zn", 0.4765, 0.7856, 0.735], ["O", 0.0044, 0.013, 0.6095], ["O", 0.1768, 0.33, 0.6108], ["Zn", 0.57, 0.3035, 0.8436], ["Zn", 0.3526, 0.6782, 0.674], ["O", 0.3798, 0.5152, 0.8462], ["O", 0.505, 0.5028, 0.6103], ["O", 0.9846, 0.1117, 0.8301], ["Zn", 0.1139, 0.9663, 0.778], ["O", 0.1156, 0.5401, 0.8539], ["O", 0.2876, 0.8108, 0.6582], ["Zn", 0.554, 0.9928, 0.8696], ["Zn", 0.0296, 0.7443, 0.818], ["O", 0.0565, 0.2746, 0.8823], ["O", 0.2423, 0.1058, 0.7493], ["Zn", 0.2645, 0.9709, 0.7253], ["Zn", 0.389, 0.1534, 0.8906], ["Zn", 0.0075, 0.3244, 0.627], ["O", 0.1561, 0.3298, 0.9592], ["O", 0.1427, 0.8025, 0.6082], ["Zn", 0.5055, 0.8365, 0.6264], ["Zn", 0.1641, 0.1587, 0.9485], ["O", 0.3343, 0.6983, 0.7961], ["O", 0.4809, 0.4813, 0.9619], ["O", 0.3437, 0.1627, 0.6114], ["O", 0.343, 0.8635, 0.7435], ["Zn", 0.6875, 0.8148, 0.9006], ["Zn", 0.984, 0.836, 0.6271], ["O", 0.8104, 0.8621, 0.6551], ["Zn", 0.2724, 0.6871, 0.8333], ["O", 0.0215, 0.5102, 0.961], ["O", 0.2123, 0.5139, 0.6561], ["Zn", 0.1549, 0.3419, 0.6767], ["Sr", 0.9968, 0.9837, 0.6898], ["Zn", 0.5109, 0.3401, 0.6255], ["O", 0.3258, 0.1663, 0.9662], ["Zn", 0.5419, 0.7039, 0.8467], ["O", 0.9477, 0.098, 0.7294], ["O", 0.8277, 0.2797, 0.9169], ["O", 0.187, 0.8128, 0.8402], ["O", 0.7497, 0.0843, 0.8632], ["Sr", 0.438, 0.5396, 0.7918], ["Zn", 0.0295, 0.3818, 0.7753], ["O", 0.6702, 0.3386, 0.9628], ["O", 0.5715, 0.214, 0.7607], ["O", 0.5057, 0.0064, 0.9626], ["O", 0.5113, 0.0211, 0.8025], ["Zn", 0.7907, 0.9296, 0.7443], ["Zn", 0.6221, 0.5985, 0.7342], ["Zn", 0.6641, 0.176, 0.9425], ["Zn", 0.1757, 0.1536, 0.6306], ["O", 0.2161, 0.7411, 0.9079], ["O", 0.4364, 0.1084, 0.7022], ["Zn", 0.8491, 0.5149, 0.6266], ["Zn", 0.0997, 0.6889, 0.8749], ["O", 0.7363, 0.3512, 0.8204], ["O", 0.7882, 0.275, 0.7078], ["Zn", 0.8323, 0.998, 0.949], ["Zn", 0.1731, 0.6767, 0.9445], ["Zn", 0.5338, 0.8613, 0.7972], ["Zn", 0.5037, 0.0163, 0.7603], ["O", 0.57, 0.3616, 0.6622], ["Zn", 0.6695, 0.6956, 0.6286], ["O", 0.0851, 0.8342, 0.7099], ["Zn", 0.4043, 0.1998, 0.78], ["O", 0.9984, 0.0038, 0.9641], ["O", 0.8714, 0.2313, 0.7901], ["O", 0.4371, 0.7987, 0.8574], ["O", 0.3305, 0.2761, 0.8758], ["O", 0.1337, 0.9473, 0.6521], ["O", 0.8284, 0.1648, 0.6096], ["O", 0.8232, 0.6697, 0.6104], ["O", 0.6318, 0.4496, 0.8703], ["O", 0.1843, 0.8481, 0.9608], ["O", 0.0933, 0.5395, 0.7528], ["Sr", 0.9251, 0.6385, 0.7402], ["Zn", 0.6547, 0.6538, 0.9487], ["Zn", 0.2447, 0.5001, 0.7412], ["Zn", 0.7835, 0.7622, 0.7957], ["O", 0.7295, 0.7902, 0.8627], ["Zn", 0.9412, 0.2633, 0.7206], ["Zn", 0.3755, 0.7295, 0.8955], ["O", 0.2368, 0.2278, 0.6674], ["Zn", 0.3437, 0.0187, 0.9451], ["O", 0.4772, 0.9881, 0.6096], ["Zn", 0.3489, 0.9907, 0.8277], ["Zn", 0.6804, 0.2033, 0.7947], ["Zn", 0.2947, 0.9623, 0.6289], ["Zn", 0.8592, 0.1458, 0.8972], ["Zn", 0.3989, 0.2293, 0.6798], ["Zn", 0.3262, 0.4995, 0.9429], ["O", 0.1872, 0.3446, 0.7746], ["Zn", 0.7872, 0.182, 0.6756], ["Zn", 0.1484, 0.1839, 0.8939], ["O", 0.671, 0.8522, 0.6072], ["O", 0.9142, 0.6011, 0.6621], ["O", 0.1946, 0.0726, 0.9155], ["Zn", 0.9709, 0.3311, 0.9454], ["O", 0.2575, 0.0688, 0.8052], ["O", 0.3384, 0.6707, 0.608], ["O", 0.487, 0.3525, 0.8073], ["Sr", 0.9979, 0.8406, 0.926], ["Zn", 0.7407, 0.4934, 0.6805], ["O", 0.6233, 0.9262, 0.7584], ["Zn", 0.6968, 0.481, 0.8011], ["O", 0.6244, 0.7677, 0.8101], ["Zn", 0.4937, 0.3163, 0.9499], ["Zn", 0.4773, 0.479, 0.8833], ["O", 0.824, 0.1573, 0.964]]}, "definitions": "The barrier for holes is the channel's valence edge less the insulator's, and that for electrons is the insulator's conduction edge less the channel's. By our own rule, the glass's valence edge passes over one filled level for every 20 anions, which in oxides usually puts it 0.2 to 0.7 eV under the highest, and with nitrogen can put it further. Its conduction edge passes over up to as many empty levels that are spread over fewer than ten atoms.", "run_times": ["r²SCAN and HSE06 on the channel's crystal (4 atoms): 11 s on 16 vCPUs (Intel Xeon).", "melt, quench and vibrations of the glass with PET-MAD, 6 runs (136 atoms): 1,407 to 2,092 s each on 4 vCPUs (AMD EPYC, Intel Xeon).", "r²SCAN relaxation of the glass in the DFT code, 6 runs (136 atoms): 354 to 804 s each on 16 vCPUs (Intel Xeon).", "levels of the glass in the DFT code, once with HSE06 and twice with dielectric-dependent PBE0, 6 runs (136 atoms): 603 to 1,411 s each on 16 vCPUs (Intel Xeon).", "melt and quench of the insulator on the channel with PET-MAD, 10 runs (319 atoms): 986 to 1,556 s each on 16 vCPUs (AMD EPYC, Intel Xeon).", "r²SCAN relaxation of the stack in the DFT code, 10 runs (409 atoms): 447 to 1,388 s each on 16 vCPUs (Intel Xeon)."]}